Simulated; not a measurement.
{"formula": "Cu3MnS4", "space_group": "I-42m", "property": "electric field gradients and quadrupole couplings", "method": {"name": "r²SCAN", "program": "dft", "known_error": "In our tests on 74 crystals, none a known magnet or with a U, 83 quadrupole couplings lay typically 10% from the measured ones, but small ones can be far off, and in four salts with nearly degenerate d orbitals Fe's Mössbauer splittings were mostly 1.6 to 3 times too large."}, "notes": ["The gradients are for atoms at rest. Vzz is the tensor's principal value of largest size. A coupling is the size of eQVzz/h, for the isotope's tabulated quadrupole moment Q (Stone, IAEA, INDC(NDS)-0833, 2021). A site's number counts its element's sites in the structure's order.", "The gradients are those of the magnetic state, whose order, uneven filling of the orbitals or slight distortion can give a site a gradient or an asymmetry that the structure's symmetry forbids. Where it makes a site's atoms differ, the largest is given. An NQR line leaves out the hyperfine field of that order, which would split it.", "The remaining notes are on the crystal's structure and ground state.", "Without a U, r²SCAN can turn an insulating sulfide or selenide with moments into a metal, as r²SCAN did GaV₄S₈ in our tests, though most such metals had no gap in HSE06 either.", "r²SCAN can give a metal moments that are too large, or that the real one lacks, and can choose the wrong order."], "caution": "Some of these results are doubtful; see the notes after them.", "values": {"sites": {"Cu1": {"Vzz_1e21_V_per_m2": 1.04, "asymmetry": 0.0, "Vzz_axis": "along c", "isotope": "63Cu", "quadrupole_coupling_size_MHz": 5.51, "highest_NQR_line_MHz": 2.76}, "Cu2": {"Vzz_1e21_V_per_m2": -0.45, "asymmetry": 0.0, "Vzz_axis": "along c", "isotope": "63Cu", "quadrupole_coupling_size_MHz": 2.39, "highest_NQR_line_MHz": 1.19}, "Mn": {"Vzz_1e21_V_per_m2": 0.17, "asymmetry": 0.0, "isotope": "55Mn", "quadrupole_coupling_size_MHz": 1.38, "highest_NQR_line_MHz": 0.413}, "S": {"Vzz_1e21_V_per_m2": 0.38, "asymmetry": 0.61, "isotope": "33S", "quadrupole_coupling_size_MHz": 0.641, "highest_NQR_line_MHz": 0.34}}}, "structure": {"cell": {"a": 5.235, "c": 10.406}, "sites": [["Cu", "2a", 0, 0, 0], ["Cu", "4d", 0, 0.5, 0.25], ["Mn", "2b", 0, 0, 0.5], ["S", "8i", 0.2496, 0.2496, 0.3748]], "relaxed_in": "r²SCAN", "starting_structure": "a calculated one from the Alexandria database"}, "ground_state": {"method": "r²SCAN", "program": "dft", "energy_above_hull_meV_per_atom": 15, "magnetic_order": "ferrimagnetic"}, "notes_on_the_results": {"notes": ["By Löwdin's projections, Cu1's d orbitals hold 9.62 electrons, and dxy + dx²−y² − (dxz + dyz)/2 − dz² is +0.01, with z along the axis of Vzz; Cu2's d orbitals hold 9.62 electrons, and dxy + dx²−y² − (dxz + dyz)/2 − dz² is −0.01, with z along the axis of Vzz. These counts move charge from anions to cations, so they compare only between sites with like neighbours, and to about 0.03 electron. A positive imbalance makes Vzz more positive, but uneven p orbitals, which aren't counted, often outweigh it.", "At Mn and S, a coarser mesh of k-points may change the gradient by up to a quarter, or by 0.04 × 10²¹ V/m² where it is small.", "The remaining notes are on the crystal's structure and ground state.", "Learned potentials relaxed some other structures of this formula and put them higher, and DFT didn't calculate them, so one may still be lower."]}, "run_times": {"this_property": ["r²SCAN single point with electric field gradients, 2 runs (8 atoms, spin-polarised): 51 s (1,600 k-points) and 93 s (3,200 k-points) on 16 vCPUs (AMD EPYC).", "r²SCAN single point (8 atoms, 600 k-points, spin-polarised): 1.8 min on 4 vCPUs (AMD EPYC).", "Together these used 46 vCPU-minutes."]}}